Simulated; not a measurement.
{"formula": "AcCoPaO5", "space_group": "C2/c", "property": "magnetic ground state among collinear orders", "method": {"name": "r²SCAN+U (U = 2.3 eV on Co)", "program": "dft", "known_error": "On oxides and halides with a U in our tests, it told rightly whether a magnet has a net moment or is an antiferromagnet in 158 of 184, missed measured ordered moments by 0.3 μB on average, and gave an order to 10 of 11 that really have none."}, "notes": ["The moments are spins alone, and a site's is that within a sphere whose radius is about 0.4 of its atom's shortest bond.", "A label such as O2 counts that element's sites, in the structure's order.", "The values with spin–orbit coupling rest on a further run, with no atom moved and the spins started along c. All the others leave it out.", "Few compounds of Pa have been made, so a missing competing phase is likelier than usual.", "In our tests on oxides, the gap in r²SCAN with a U missed measured ones by 0.5 eV on average, and was about as often too wide as too narrow."], "caution": "Some of these results are doubtful; see the notes after them.", "values": {"magnetic_order": "antiferromagnetic", "kind_of_order_is_decided_in_this_method": true, "net_moment_μB_per_formula_unit": 0.0, "site_moments_μB": {"Co": [2.49, -2.49], "O2": [0.04, -0.04], "O3": [0.04, -0.04]}, "with_spin_orbit": {"sizes_of_spin_moments_μB": {"Co": 2.48}}, "without_it_on_the_same_k_points": {"sizes_of_spin_moments_μB": {"Co": 2.49}}, "list_of_orders": [{"order": "the ground state's order (spins opposed in all of the Co–Co pairs at 4.46 Å, none at 5.32 Å and all at 6.08 Å)", "energy_meV_per_magnetic_atom": -1.7}, {"order": "spins opposed in all of the Co–Co pairs at 4.46 Å, half at 5.32 Å and half at 6.08 Å", "energy_meV_per_magnetic_atom": -1.4}, {"order": "spins opposed in half of the Co–Co pairs at 4.46 Å, all at 5.32 Å and half at 6.08 Å", "energy_meV_per_magnetic_atom": -1.2}, {"order": "spins opposed in all of the Co–Co pairs at 4.46 Å, all at 5.32 Å and none at 6.08 Å", "energy_meV_per_magnetic_atom": -1.0}, {"order": "parallel spins", "energy_meV_per_magnetic_atom": 0}]}, "structure": {"cell": {"a": 7.035, "b": 9.926, "c": 7.844, "beta": 110.74}, "sites": [["Co", "4e", 0, 0.3189, 0.25], ["Ac", "4e", 0, 0.659, 0.25], ["Pa", "4a", 0, 0, 0], ["O", "4e", 0, 0.9083, 0.25], ["O", "8f", 0.1128, 0.1989, 0.1102], ["O", "8f", 0.181, 0.45, 0.4254]], "relaxed_in": "r²SCAN+U (U = 2.3 eV on Co)", "starting_structure": "a calculated one from the Alexandria database"}, "ground_state": {"method": "r²SCAN+U", "program": "dft", "energy_above_hull_meV_per_atom": 124}, "notes_on_the_results": {"notes": ["By their coarse meshes of k-points, the list's energies can be several meV off.", "Spins are opposed in all of the Co–Co pairs at 4.46 Å and in none at 5.32 Å. The spins form alternating (100) layers, 3.3 Å apart.", "This is the lowest state found from 11 collinear starts. The list's distances and energies, per Co, are from rougher runs with fewer k-points, on the structure relaxed from parallel spins. With the full k-points, and relaxed only where that promised a gain, this state lies 1.6 meV per Co below parallel spins. Relaxing this order promised next to no gain, so its structure is the one to which the parallel start relaxed. The list leaves out further states, from −0.9 up.", "The electrons with a U may settle in several states, and this is the lowest that a search found in this cell."]}}